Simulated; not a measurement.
{"formula": "SrBiO2(NO3)", "space_group": "Cm", "property": "Raman spectrum", "method": {"name": "harmonic modes at Γ, from force constants, Born charges and Raman tensors by perturbation theory in r²SCAN, with Placzek's formula for a powder's areas at 532 nm and 300 K, off resonance", "program": "The DFT code, with our own scripts for the modes, their symmetries and their areas", "known_error": "In our tests on 40 insulators, half of 110 measured Raman lines were met within 1.4%, and nine in ten within 7%; the line of largest area was the one that is measured strongest in 8 of 10 crystals (whose spectra we took from memory), and no efficiency was set against a measured one."}, "notes": ["Strongest means of largest area. Widths aren't calculated, and a narrow line may stand taller.", "Only a few kinds of bond are examined in naming a mode's motion, so it may also stretch others.", "The vibrations are calculated without spin–orbit coupling, which can shift them with such heavy atoms.", "Stability away from Γ wasn't calculated."], "caution": "Some of these results are doubtful; see the notes after them.", "structure": {"cell": {"a": 5.688, "b": 14.469, "c": 5.83, "beta": 89.49}, "sites": [["Sr", "4b", 0, 0.1569, 0], ["Bi", "4b", -0.0013, 0.3187, 0.5029], ["N", "2a", 0.4791, 0, 0.9708], ["N", "2a", 0.9818, 0, 0.4744], ["O", "2a", 0.2828, 0, 0.8747], ["O", "2a", 1.0501, 0, 0.2674], ["O", "4b", 0.075, 0.4246, 1.0183], ["O", "4b", 0.2474, 0.2484, 0.2722], ["O", "4b", 0.2476, 0.2493, 0.7328], ["O", "4b", 0.4477, 0.4249, 0.5736]], "relaxed_in": "r²SCAN", "starting_structure": "a calculated one from the Materials Project"}, "values": {"lines_allowed_by_symmetry": 45, "strongest_line_cm-1": 57, "strongest_line_percent_of_area": 17, "strongest_line_efficiency_1e-9_per_cm_per_sr": 250, "total_efficiency_1e-9_per_cm_per_sr": 1500, "lines": [{"frequency_cm-1": 57, "symmetry": "A″", "area_percent_of_strongest": 100, "kinetic_energy_and_motion": "O 92%; turns NO₃ groups"}, {"frequency_cm-1": 66, "symmetry": "A″", "area_percent_of_strongest": 58, "kinetic_energy_and_motion": "O 89%; turns NO₃ groups"}, {"frequency_cm-1": 78, "symmetry": "A′", "area_percent_of_strongest": 6, "kinetic_energy_and_motion": "O 54%, Bi 28%"}, {"frequency_cm-1": 84, "symmetry": "A″", "area_percent_of_strongest": 17, "kinetic_energy_and_motion": "Bi 76%, O 19%"}, {"frequency_cm-1": 86, "symmetry": "A′", "area_percent_of_strongest": 4, "kinetic_energy_and_motion": "O 67%, N 18%; shifts NO₃ groups"}, {"frequency_cm-1": 104, "symmetry": "A″", "area_percent_of_strongest": 17, "kinetic_energy_and_motion": "O 69%"}, {"frequency_cm-1": 106, "symmetry": "A′", "area_percent_of_strongest": 13, "kinetic_energy_and_motion": "O 54%, Sr 28%"}, {"frequency_cm-1": 113, "symmetry": "A″", "area_percent_of_strongest": 1, "kinetic_energy_and_motion": "Bi 39%, Sr 30%, O 25%"}, {"frequency_cm-1": 121, "symmetry": "A″", "area_percent_of_strongest": 11, "kinetic_energy_and_motion": "Sr 56%, O 22%, Bi 21%"}, {"frequency_cm-1": 122, "symmetry": "A′", "area_percent_of_strongest": 7, "kinetic_energy_and_motion": "O 51%, Sr 36%"}, {"frequency_cm-1": 126, "symmetry": "A″", "area_percent_of_strongest": 6, "kinetic_energy_and_motion": "Sr 81%"}, {"frequency_cm-1": 129, "symmetry": "A′", "area_percent_of_strongest": 19, "kinetic_energy_and_motion": "O 91%; turns NO₃ groups"}, {"frequency_cm-1": 131, "symmetry": "A″", "area_percent_of_strongest": 24, "kinetic_energy_and_motion": "O 71%, Sr 16%"}, {"frequency_cm-1": 138, "symmetry": "A′", "area_percent_of_strongest": 6, "kinetic_energy_and_motion": "Bi 53%, Sr 36%"}, {"frequency_cm-1": 151, "symmetry": "A′", "area_percent_of_strongest": 1, "kinetic_energy_and_motion": "O 73%, N 16%; shifts NO₃ groups"}, {"frequency_cm-1": 156, "symmetry": "A″", "area_percent_of_strongest": 10, "kinetic_energy_and_motion": "O 59%, Sr 31%"}, {"frequency_cm-1": 167, "symmetry": "A′", "area_percent_of_strongest": 12, "kinetic_energy_and_motion": "Sr 72%, Bi 21%"}, {"frequency_cm-1": 168, "symmetry": "A″", "area_percent_of_strongest": 70, "kinetic_energy_and_motion": "O 86%; turns NO₃ groups"}, {"frequency_cm-1": 178, "symmetry": "A′", "area_percent_of_strongest": 60, "kinetic_energy_and_motion": "Sr 61%, Bi 34%"}, {"frequency_cm-1": 186, "symmetry": "A″", "area_percent_of_strongest": 5, "kinetic_energy_and_motion": "Bi 59%, Sr 32%"}, {"frequency_cm-1": 199, "symmetry": "A′", "area_percent_of_strongest": 16, "kinetic_energy_and_motion": "O 91%; turns NO₃ groups"}, {"frequency_cm-1": 214, "symmetry": "A′", "area_percent_of_strongest": 3, "kinetic_energy_and_motion": "O 97%"}, {"frequency_cm-1": 265, "symmetry": "A′", "area_percent_of_strongest": "<1", "kinetic_energy_and_motion": "O 93%"}, {"frequency_cm-1": 277, "symmetry": "A″", "area_percent_of_strongest": 4, "kinetic_energy_and_motion": "O 95%"}, {"frequency_cm-1": 311, "symmetry": "A′", "area_percent_of_strongest": "<1", "kinetic_energy_and_motion": "O 93%; stretches Bi–O"}, {"frequency_cm-1": 339, "symmetry": "A″", "area_percent_of_strongest": "<1", "kinetic_energy_and_motion": "O 100%; stretches Bi–O"}, {"frequency_cm-1": 382, "symmetry": "A′", "area_percent_of_strongest": "<1", "kinetic_energy_and_motion": "O 89%; stretches Bi–O"}, {"frequency_cm-1": 408, "symmetry": "A″", "area_percent_of_strongest": "<1", "kinetic_energy_and_motion": "O 94%"}, {"frequency_cm-1": 409, "symmetry": "A′", "area_percent_of_strongest": 3, "kinetic_energy_and_motion": "O 99%; stretches Bi–O"}, {"frequency_cm-1": 449, "symmetry": "A″", "area_percent_of_strongest": 1, "kinetic_energy_and_motion": "O 99%; stretches Bi–O"}, {"frequency_cm-1": 489, "symmetry": "A″", "area_percent_of_strongest": "<1", "kinetic_energy_and_motion": "O 99%; stretches Bi–O"}, {"frequency_cm-1": 549, "symmetry": "A′", "area_percent_of_strongest": 36, "kinetic_energy_and_motion": "O 99%; stretches Bi–O"}, {"frequency_cm-1": 565, "symmetry": "A″", "area_percent_of_strongest": "<1", "kinetic_energy_and_motion": "O 97%; stretches Bi–O"}, {"frequency_cm-1": 709, "symmetry": "A′", "area_percent_of_strongest": 1, "kinetic_energy_and_motion": "O 93%; bends NO₃ groups"}, {"frequency_cm-1": 721, "symmetry": "A′", "area_percent_of_strongest": 2, "kinetic_energy_and_motion": "O 93%; bends NO₃ groups"}, {"frequency_cm-1": 739, "symmetry": "A″", "area_percent_of_strongest": 2, "kinetic_energy_and_motion": "O 93%; bends NO₃ groups"}, {"frequency_cm-1": 740, "symmetry": "A″", "area_percent_of_strongest": "<1", "kinetic_energy_and_motion": "O 93%; bends NO₃ groups"}, {"frequency_cm-1": 817, "symmetry": "A′", "area_percent_of_strongest": 9, "kinetic_energy_and_motion": "N 77%, O 23%; bends NO₃ groups"}, {"frequency_cm-1": 821, "symmetry": "A′", "area_percent_of_strongest": "<1", "kinetic_energy_and_motion": "N 77%, O 23%; bends NO₃ groups"}, {"frequency_cm-1": 1085, "symmetry": "A′", "area_percent_of_strongest": 28, "kinetic_energy_and_motion": "O 99%; stretches N–O symmetrically"}, {"frequency_cm-1": 1089, "symmetry": "A′", "area_percent_of_strongest": 42, "kinetic_energy_and_motion": "O 100%; stretches N–O symmetrically"}, {"frequency_cm-1": 1371, "symmetry": "A′", "area_percent_of_strongest": 3, "kinetic_energy_and_motion": "N 71%, O 29%; stretches N–O antisymmetrically"}, {"frequency_cm-1": 1391, "symmetry": "A″", "area_percent_of_strongest": 2, "kinetic_energy_and_motion": "N 71%, O 29%; stretches N–O antisymmetrically"}, {"frequency_cm-1": 1392, "symmetry": "A′", "area_percent_of_strongest": 2, "kinetic_energy_and_motion": "N 71%, O 29%; stretches N–O antisymmetrically"}, {"frequency_cm-1": 1429, "symmetry": "A″", "area_percent_of_strongest": "<1", "kinetic_energy_and_motion": "N 71%, O 29%; stretches N–O antisymmetrically"}], "optical_modes_by_where_symmetry_allows_them": {"Raman and infrared": "24A′ + 21A″"}, "mean_electronic_permittivity": 3.43}, "ground_state": {"method": "r²SCAN", "program": "dft", "energy_above_hull_meV_per_atom": 0, "magnetic_order": "none"}, "notes_on_the_results": {"notes": ["The line at 168 cm⁻¹ is 70% as strong as the strongest, so the calculation's error could make them change places.", "In the vibration at 57 cm⁻¹, with the largest move of an atom taken as 0.1 Å, the first-order changes of length include −0.02 to +0.02 Å for Sr–O (2.48 to 2.87 Å long, and changing most at 2.77).", "For the three strongest lines, the sites with at least 15% of the kinetic energy are: O6 (59%) and O3 (30%) in the A″ line at 57 cm⁻¹; O6 (74%) in the A″ line at 168 cm⁻¹; Sr (61%) and Bi (34%) in the A′ line at 178 cm⁻¹. An element's sites are numbered in the structure's order.", "With a least direct gap of only 2.60 eV in r²SCAN, the Raman strengths are rough, and in our test a gap of 1.2 eV gave ZnO the wrong strongest line. They grow fast as a gap narrows, so any error in the gap shows in them, and a laser of 2.33 eV that is near the real gap, or above it, gives other strengths, by resonance.", "Polar modes are given at their transverse frequencies, with only the Raman area that is scattered within about 15 cm⁻¹ of those. Their longitudinal and oblique waves scatter at other frequencies, up to 1490 cm⁻¹, and are left out of the lines, the total and the shares.", "The remaining notes are on the crystal's structure and ground state.", "The crystal's relaxation moved far from the starting structure.", "Learned potentials relaxed some other structures of this formula and put them higher, and DFT didn't calculate them, so one may still be lower.", "Without spin–orbit coupling, a wide gap in r²SCAN of an oxide of Bi is typically within about 10% of the measured edge of absorption."]}, "run_times": {"this_property": ["r²SCAN DFPT Γ-point phonons, permittivity and Born charges with their ground state (16 atoms, 72 k-points, further k-points of its own for the field's response): 69 s on 16 vCPUs (AMD EPYC).", "r²SCAN DFPT Raman tensors and χ⁽²⁾ with their ground state (16 atoms, 4×4×4 k-mesh, further k-points of its own for the field's response): 86 s on 16 vCPUs (AMD EPYC).", "Together these used 41 vCPU-minutes."]}}